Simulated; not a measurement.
{"formula": "Na4Ce3MnS8", "space_group": "R-3m", "property": "relaxed structure and formation energy", "method": {"name": "r²SCAN", "program": "dft", "known_error": "On magnetic metals in our tests, it missed measured formation enthalpies by 0.08 eV per atom and volumes by 2% on average. Its competing phases and elements may have used any of our builds. Put on one zero, their energies agreed within 0.13 meV per atom in nine of ten, but about one magnetic run in fifty ended in another state."}, "notes": ["A learned potential took the relaxation's first steps, and DFT finished it. No distortion of lower symmetry was looked for, except any that an order of spins or orbitals brings, so the crystal may be unstable against one.", "The hull is built from a list of measured and predicted phases of these elements, in the same method. Most of those were relaxed by a learned potential and then loosely by DFT, which in a few left the potential's cell as it was.", "In our tests the cohesive energies of 22 transition metals missed by 0.4 eV per atom on average, and a compound carries its elements' errors in proportion.", "The states at the Fermi level are averaged over about 0.1 eV.", "A label such as Na1 counts that element's sites, in the structure's order.", "The formation energy is relative to bcc Na, fcc Ce, antiferromagnetic δ-Mn (lower in r²SCAN than its usual form) and orthorhombic S₈.", "Our list of phases has no other structure of this formula, so none was compared.", "r²SCAN leaves the 4f electron of trivalent Ce at the Fermi level, which can make an insulator a metal. A partly filled 4f shell has several states in r²SCAN, and a calculation can end in one that is up to 0.1 eV per atom above the lowest.", "Without a U, r²SCAN can turn an insulating sulfide or selenide with moments into a metal, as r²SCAN did GaV₄S₈ in our tests, though most such metals had no gap in HSE06 either.", "r²SCAN can give a metal moments that are too large, or that the real one lacks, and can choose the wrong order.", "The moment on Ce is the spin alone, without the orbital moment, which opposes the spin and is usually larger."], "caution": "Some of these results are doubtful; see the notes after them.", "values": {"formation_energy_eV_per_atom": -1.844, "energy_above_hull_meV_per_atom": 16, "cohesive_energy_eV_per_atom": 4.54, "band_gap_eV": 0.0, "states_at_fermi_level_per_eV_per_atom": 0.85, "unenhanced_sommerfeld_coefficient_mJ_per_K2_per_mol_of_atoms": 1.99, "density_g_per_cm3": 3.67, "volume_Å3_per_atom": 23.29, "magnetic_order": "ferromagnetic", "kind_of_order_is_decided_in_this_method": false, "net_moment_μB_per_formula_unit": 7.0, "dimensions_of_bonding": 3, "is_polar": false, "nearest_neighbours_Å": {"Mn–S": 2.72, "Ce–S": 2.8, "Na–S": 2.91}, "neighbours": {"Na1": "6 S at 3.00 Å [NaS₆ octahedron]", "Na2": "6 S (2 at 2.91 and 4 at 2.92 Å) [NaS₆ octahedron, angles 84 to 96°]", "Ce": "6 S (4 at 2.80 and 2 at 2.81 Å) [CeS₆ octahedron, angles 84 to 96°]", "Mn": "6 S at 2.72 Å [MnS₆ octahedron]", "S1": "3 Ce at 2.81 Å and 3 Na at 2.91 Å", "S2": "1 Mn at 2.72 Å, 2 Ce at 2.80 Å and 3 Na (2 at 2.92 and 1 at 3.00 Å)"}, "lowest_mixture_of_other_formulas": [{"formula": "NaCeS2", "space_group": "R-3m", "share_of_atoms": 0.5, "formation_energy_eV_per_atom": -2.094, "structure_is_from": "the Materials Project"}, {"formula": "Na2CeS3", "space_group": "C2/m", "share_of_atoms": 0.375, "formation_energy_eV_per_atom": -1.796, "structure_is_by_analogy": true}, {"formula": "MnS", "space_group": "F-43m", "share_of_atoms": 0.125, "formation_energy_eV_per_atom": -1.12, "structure_is_from": "the Materials Project"}], "energy_above_that_mixture_meV_per_atom": 16}, "structure": {"cell": {"a": 8.069, "c": 19.828}, "sites": [["Na", "3a", 0, 0, 0], ["Na", "9e", 0.5, 0, 0], ["Ce", "9d", 0.5, 0, 0.5], ["Mn", "3b", 0, 0, 0.5], ["S", "6c", 0, 0, 0.2458], ["S", "18h", 0.162, 0.838, 0.5756]], "relaxed_in": "r²SCAN", "before_relaxation": {"source": "a calculated one from the Alexandria database", "space_group": "R-3m", "cell": {"a": 8.065, "c": 19.933}, "sites": [["Na", "3a", 0, 0, 0], ["Na", "9e", 0.5, 0, 0], ["Ce", "9d", 0.5, 0, 0.5], ["Mn", "3b", 0, 0, 0.5], ["S", "6c", 0, 0, 0.2451], ["S", "18h", 0.1615, 0.8385, 0.5748]]}}, "notes_on_the_results": {"notes": ["Through its 6 S, Na1 shares edges with 6 Na and 6 Ce, and corners with 6 Mn. Through its 6 S, Na2 shares edges with 6 Na, 4 Ce and 2 Mn, and corners with 6 Ce. Through its 6 S, Ce shares edges with 6 Na, 4 Ce and 2 Mn, and corners with 6 Na. Through its 6 S, Mn shares edges with 6 Na and 6 Ce, and corners with 6 Na.", "The MnS in the mixture lies 45 meV per atom below its usual form, which is in space group Fm-3m (COD 9008675).", "The magnetic order is undecided, since the runs disagree on how the lowest states rank.", "Any gap is under 0.05 eV. Its Fermi level lies about 0.1 eV above a gap of about 0.4 eV, with 2 electrons between them for every 16 atoms, and less than 0.1 eV below a gap of about 0.7 eV, with 1 hole between them for every 16 atoms."]}, "run_times": {"relaxation_and_ground_state": ["The learned potential PET-OMat, first guess at the structure, which DFT may not use (16 atoms): 14 s on 4 vCPUs (Intel Xeon).", "r²SCAN single point, 3 runs (16 atoms, spin-polarised): from 20 s (3×3×3 k-mesh, light settings) to 39 s (98 k-points, light settings) on 4 vCPUs (AMD EPYC), summing to 85 s.", "r²SCAN single point, 6 runs (spin-polarised): from 36 s (16 atoms, 108 k-points, light settings) to 7.3 min (16 atoms, 700 k-points) on 16 vCPUs (Intel Xeon), summing to 16 min.", "r²SCAN relaxation, 2 runs (16 atoms, spin-polarised): 2.3 min (5×5×5 k-mesh, 6 steps) and 8.3 min (700 k-points, 4 steps) on 16 vCPUs (Intel Xeon).", "r²SCAN relaxation (16 atoms, 700 k-points, spin-polarised, 4 steps): 11 min on 32 vCPUs (Intel Xeon).", "r²SCAN single point, 3 runs (16 atoms, 108 k-points, spin-polarised, light settings): 7 to 23 s each on 16 vCPUs (Intel Xeon), summing to 52 s.", "r²SCAN single point, 4 runs (16 atoms, 3×3×3 k-mesh, spin-polarised, light settings): 12 to 37 s each on 4 vCPUs, summing to 76 s.", "r²SCAN relaxation, 2 runs (16 atoms, spin-polarised): 85 s (120 k-points, 6 steps) and 1.8 min (576 k-points, 2 steps) on 16 vCPUs (Intel Xeon).", "r²SCAN single point with band energies, 3 runs (16 atoms, 576 k-points, spin-polarised): from 1.7 min (bands at 45 k-points) to 2.2 min (bands at 150 k-points) on 16 vCPUs (Intel Xeon), summing to 5.8 min.", "Together these used 16 vCPU-hours."]}}